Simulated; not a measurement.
{"formula": "Y5Mg4Au", "space_group": "P4/mmm", "property": "magnetic ground state among collinear orders", "method": {"name": "r²SCAN", "program": "dft", "known_error": "On metals with no moment on V to Ni or in an f shell in our tests, it told rightly whether a magnet has a net moment or is an antiferromagnet in 4 of 7, gave moments to 7 of 18 that have no magnetic order, and made weak magnets' moments several times too large. Its competing phases and elements may have used any of our builds. Put on one zero, their energies agreed within 0.13 meV per atom in nine of ten, but about one magnetic run in fifty ended in another state."}, "notes": ["The moments are spins alone, and a site's is that within a sphere whose radius is about 0.4 of its atom's shortest bond.", "A label such as Y1 counts that element's sites, in the structure's order.", "The values with spin–orbit coupling rest on a further run, with no atom moved and the spins started along c. All the others leave it out.", "The polarisation is averaged over about 0.1 eV."], "caution": "Some of these results are doubtful; see the notes after them.", "structure": {"cell": {"a": 3.73, "c": 19.122}, "sites": [["Y", "1a", 0, 0, 0], ["Y", "2g", 0, 0, 0.2071], ["Y", "2g", 0, 0, 0.412], ["Mg", "2h", 0.5, 0.5, 0.1038], ["Mg", "2h", 0.5, 0.5, 0.3069], ["Au", "1d", 0.5, 0.5, 0.5]], "relaxed_in": "r²SCAN", "starting_structure": "a calculated one from the Alexandria database"}, "values": {"magnetic_order": "ferromagnetic", "kind_of_order_is_decided_in_this_method": false, "net_moment_μB_per_formula_unit": 0.77, "magnetisation_T": 0.034, "site_moments_μB": {"Y1": 0.08, "Y2": 0.11}, "spin_polarisation_at_fermi_level_percent": 2, "with_spin_orbit": {"net_spin_moment_μB_per_formula_unit": 0.94}, "without_it_on_the_same_k_points": {"net_spin_moment_μB_per_formula_unit": 0.91}, "list_of_orders": [{"order": "parallel spins", "energy_meV_per_magnetic_atom": 0}, {"order": "no moments", "energy_meV_per_magnetic_atom": 8.1}]}, "ground_state": {"method": "r²SCAN", "program": "dft", "energy_above_hull_meV_per_atom": 22}, "notes_on_the_results": {"notes": ["By their coarse meshes of k-points, the list's energies can be several meV off.", "The magnetic order is undecided, since the lowest states are too close to rank with confidence. One of them has a net moment of 0.4 μB per formula unit, and the values are for another. DFT often gives a metal weak moments that the real one lacks, so this one's may not be real.", "No state is clearly lower than this one, of those found from seven collinear starts. The list's distances and energies, per magnetic atom, are from rougher runs with fewer k-points, on the structure relaxed from parallel spins. With the two compared states relaxed and with the full k-points, the best other state lies 5.5 meV per magnetic atom higher. One rougher run, whose opposed spins are slight within the atomic spheres, ended 0.2 meV per magnetic atom above parallel spins, and isn't counted among the other states. So parallel spins may lead by less or not at all. The atoms that count as magnetic here are 3/5 of the Y."]}}